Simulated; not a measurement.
{"formula": "MgZnSnSe4", "space_group": "I-4", "property": "Seebeck coefficient against doping and temperature", "of": {"carriers": "holes"}, "method": {"name": "Boltzmann equation at a constant relaxation time, on HSE06's bands with spin–orbit coupling, as our own script fitted them to its levels and r²SCAN's", "program": "The DFT code and BoltzTraP2 26.3.1", "known_error": "In our only tests with gaps over 1 eV in r²SCAN, on three oxides and TiCoSb, whose gaps reach 2.2 eV, it fell short of all 14 measured coefficients, typically by a third."}, "notes": ["BoltzTraP2 interpolated the bands from 121 k-points that symmetry leaves distinct, and misses further points near the edges by about 1 meV.", "Each mass is that of one parabolic band with as many holes and the same conductivity or Seebeck coefficient.", "The values without an axis are for grains of all orientations side by side.", "While one sign of carrier conducts, the coefficient depends on how the relaxation time changes with energy, and not on its length. The second set of values has scattering in proportion to the density of states, which in doped crystals missed measurements by more, nearly always falling short, and sometimes had the wrong sign.", "Doping only moves the Fermi level in the static crystal's bands, which is crude at 10²¹ per cm³. Phonon drag and polarons are left out, and whether the crystal can be so doped or so heated isn't calculated.", "The remaining notes are on the crystal's structure and ground state.", "The gap in r²SCAN+rVV10 is typically 20 to 30% too narrow, by our tests.", "With spin–orbit coupling a gap in r²SCAN+rVV10 is usually too narrow, so it needn't be nearer the real one than the gap without."], "caution": "Some of these results are doubtful; see the notes after them.", "structure": {"cell": {"a": 5.737, "c": 11.21}, "sites": [["Mg", "2a", 0, 0, 0], ["Zn", "2c", 0, 0.5, 0.25], ["Sn", "2b", 0, 0, 0.5], ["Se", "8g", 0.2352, 0.259, 0.6395]], "relaxed_in": "r²SCAN+rVV10", "starting_structure": "a calculated one from the Alexandria database"}, "values": {"net_doping_per_cm3": [1e+18, 1e+19, 1e+20, 1e+21], "seebeck_coefficient_microvolt_per_K": {"300 K": [489, 302, 157, 60], "600 K": [636, 440, 256, 111], "900 K": [711, 513, 320, 152]}, "seebeck_coefficient_with_scattering_by_density_of_states_microvolt_per_K": {"300 K": [360, 176, 71, 23], "600 K": [510, 315, 149, 47], "900 K": [595, 398, 213, 72]}, "seebeck_coefficient_by_axis_microvolt_per_K": {"a": {"300 K": [481, 295, 154, 59], "600 K": [633, 436, 253, 109], "900 K": [707, 510, 317, 148]}, "c": {"300 K": [508, 319, 163, 60], "600 K": [645, 448, 261, 115], "900 K": [718, 520, 327, 158]}}, "conductivity_over_relaxation_time_1e18_per_ohm_m_s": {"300 K": [0.033, 0.32, 2.8, 24], "600 K": [0.027, 0.27, 2.6, 23], "900 K": [0.024, 0.24, 2.3, 21]}, "conductivity_over_relaxation_time_by_axis_1e18_per_ohm_m_s": {"a": {"300 K": [0.036, 0.34, 2.9, 24], "600 K": [0.028, 0.28, 2.7, 23], "900 K": [0.024, 0.24, 2.4, 21]}, "c": {"300 K": [0.027, 0.27, 2.5, 23], "600 K": [0.025, 0.25, 2.4, 22], "900 K": [0.023, 0.23, 2.2, 20]}}, "fermi_level_below_the_valence_band_top_eV": {"300 K": [-0.07, -0.01, 0.07, 0.24], "600 K": [-0.22, -0.1, 0.03, 0.22], "900 K": [-0.41, -0.23, -0.05, 0.19]}, "conductivity_mass_in_electron_masses": {"300 K": [0.86, 0.89, 1.0, 1.2], "600 K": [1.0, 1.1, 1.1, 1.2], "900 K": [1.2, 1.2, 1.2, 1.4]}, "seebeck_mass_in_electron_masses": {"300 K": [0.96, 1.0, 1.4, 2.0], "600 K": [1.5, 1.5, 1.7, 2.0], "900 K": [1.8, 1.8, 1.8, 2.1]}, "highest_power_factor_over_relaxation_time_1e10_W_per_m_K2_s": {"300 K": 8.5, "600 K": 28, "900 K": 48}, "doping_at_that_power_factor_per_cm3": {"300 K": 8e+20, "600 K": 1e+21, "900 K": 1e+21}, "seebeck_coefficient_at_that_power_factor_microvolt_per_K": {"300 K": 65, "600 K": 111, "900 K": 152}, "with_a_coefficient_of_at_least_100_microvolt_per_K": {"highest_power_factor_over_relaxation_time_1e10_W_per_m_K2_s": {"300 K": 8.3}, "doping_at_that_power_factor_per_cm3": {"300 K": 3e+20}, "seebeck_coefficient_at_that_power_factor_microvolt_per_K": {"300 K": 100}}, "gap_of_these_bands_eV": 2.08}, "ground_state": {"method": "r²SCAN+rVV10", "program": "dft", "energy_above_hull_meV_per_atom": 43, "magnetic_order": "none"}, "notes_on_the_results": {"notes": ["The bands are r²SCAN's, corrected by a fit to HSE06's own levels at 52 k-points. Near the edges the fit misses a point that is left out of it by about 2 meV, on average.", "The bands have a gap of 2.08 eV, against a gap of 1.62 eV in r²SCAN with spin–orbit coupling.", "Within 0.3 eV of their top, the valence bands have maxima at Γ (one valley) and at Γ (one valley, 0.09 eV lower).", "The highest power factor is sought among the dopings of 10¹⁷ to 10²¹ per cm³ that give the coefficient the carriers' own sign, and leave the Fermi level within 0.5 eV of the gap. At 600 and 900 K it is still rising at one of those limits. At 300 K its coefficient is under 100 μV/K in size, so the carriers' own conduction of heat would leave a poor thermoelectric."]}, "run_times": {"this_property": ["r²SCAN single point, 2 runs (7 atoms): 10 s (4×4×4 k-mesh) and 18 s (200 k-points) on 4 vCPUs (AMD EPYC).", "r²SCAN single point with band energies, 2 runs (7 atoms, 4×4×4 k-mesh): 8 s (bands at 3 k-points) and 16 s (bands at 62 k-points) on 4 vCPUs (AMD EPYC).", "r²SCAN+SOC single point with band energies, 3 runs (7 atoms, 4×4×4 k-mesh): from 19 s (bands at 34 k-points) to 45 s (bands at 92 k-points) on 16 vCPUs (Intel Xeon), summing to 87 s.", "r²SCAN+SOC single point with band energies, 3 runs (7 atoms, 4×4×4 k-mesh): from 20 s (bands at 3 k-points) to 25 s (bands at 5 k-points) on 4 vCPUs (Intel Xeon), summing to 69 s.", "Gaussian-process model of a hybrid's correction to the bands, 3 runs: 1 s each on 4 vCPUs (AMD EPYC), summing to 3 s.", "HSE06+SOC single point with band energies, 2 runs (7 atoms, 16 k-points, light settings): 84 s (bands at 20 k-points) and 2.1 min (bands at 27 k-points) on 16 vCPUs.", "BoltzTraP2, band interpolation and Boltzmann transport (7 atoms, 8 bands, 121 irreducible k-points): 10 s on 4 vCPUs (AMD EPYC).", "BoltzTraP2, band interpolation and search for valleys (7 atoms, 8 bands, 121 irreducible k-points): 9 s on 4 vCPUs (AMD EPYC).", "Together these used 90 vCPU-minutes."]}}